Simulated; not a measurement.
{"film": "amorphous In–Ga–Zn oxide (In:Ga:Zn = 2:1:2)", "defect": "two H in an oxygen vacancy", "method": "Plane-wave PAW DFT in VASP 6.6.1, with the potentials In_d, Ga_d_GW, Zn, O and H, at 450 eV, in a periodic amorphous cell of about 72 metal atoms, made self-consistent at the one k-point (¼, ¼, ¼). Each run begins with a rough one in PBEsol, which in a charged cell gives a BRMIX warning, as it starts from neutral atoms. Every run is a single point at a structure that r²SCAN relaxed in our DFT code, in a cell that a learned potential had quenched. A defect's structure is a minimum from a search about one site. It needn't be the lowest there, nor its charge the stable one. The cell has one defect for about 100 O, and a uniform background cancels any charge. Its O are matched to the perfect film's by the least movement, which also names any vacant site, and a distance from the defect is from the nearest of that site and its H. r²SCAN and LAK are meta-GGAs, and HSE06 is a screened hybrid. A shift is a core electron's binding energy, as XPS sees it, less its element's mean in the perfect cell. An initial-state shift has no hole, and is that of the depth of r²SCAN's 1s level, for the metals too. A shift with the hole comes from the cost in total energy of taking an electron from one atom's O 1s, In 3d, Ga 2p or Zn 2p shell and out of the cell, while the valence electrons relax, without spin, and the atoms and the other core electrons are held. That cost less the 1s level's depth is set against its mean over eight O, or two atoms of that metal, drawn at random from the perfect cell, and the difference is added to the initial-state shift. A defect's cell is aligned with the perfect one on the levels of the half of the atoms that lie furthest from the defect. The atoms described are any hydroxyl's O, the nearest metal to any H on metal and, where electrons are trapped, the nearby metal or pair of metals whose spheres gain most s electrons in r²SCAN. Beside an H, those must also match the metals that hold the electrons in our DFT code. If that leaves no O or no metal, the most changed one is added, which is that within 4 Å whose 1s level the defect moves most, up or down. In, Ga and Zn count as bonded to O within 2.65, 2.35 and 2.5 Å, and to H within 2.45, 2.2 and 2.25, and H to O within 1.3.", "film's_making": "The film is modelled by 7 cubic, periodic and stoichiometric cells of 161 atoms, with no surface and no hydrogen of their own. A learned potential cooled each from a melt, at 10 K/ps from 1,900 to 700 K, at no pressure. 1 more of this film's cells was dropped for beginning to crystallise. r²SCAN relaxed the cells to zero pressure, though a cube keeps a shear stress of about 1 GPa, and aged them: it put a vacancy (neutral, and +2) or a proton at each O, or a hydride beside each metal atom, relaxed, undid that and relaxed again, and kept any form that was over 0.04 eV lower with no O–O or metal–metal bond. A wider search can still find lower ones. A sputtered or ALD film isn't made so, and its structure may differ.", "known_errors": "An initial-state shift can have the wrong sign beside a defect: in our first 450 or so defects, r²SCAN's hole added 0.4 to 1.0 eV at a hydroxyl, and took 0.3 to 1.0 eV from a metal with trapped electrons, 0.2 ± 0.1 from a hydride's metal and 0.1 ± 0.2 from an O beside a vacancy. Beside a charged defect that was alone, with no free carriers, the shifts would be roughly 0.2 eV higher for each positive charge and lower for each negative one, which can be 100% of them, and that isn't added. The few drawn atoms leave the zero of the shifts with a hole unsure by about 0.04 eV, or 8% of a shift of 0.5 eV. In five defects' cells, a cutoff of 600 eV or four k-points moved r²SCAN's shifts by at most 0.01 eV, or 2% of their mean size. Between gases, such shifts were within about 5% of those of PySCF with all electrons, though each metal had only two or three gases. No larger cell was tried, and no second code has repeated a film.", "lab_check": "Against hydroxyls' measured O 1s shifts in eight crystalline hydroxides and oxyhydroxides, r²SCAN's were 14% (0.16 eV) off on average, mostly too small, which passes our bar of 25%. LAK's and HSE06's were 12% off. In amorphous InGaZnO₄, ZnGa₂O₄ and ZnAl₂O₄, seven separations of O 1s from a metal's line, less the same in that metal's own oxide, were 92% (0.23 eV) off in r²SCAN, which misses that bar, though the sources themselves scatter by 0.1 to 0.3 eV. The shifts of metal–metal bonds in GaSe and InSe had the right sign and were 33% too small, but are too few for a test. No shift at a vacancy or a hydride was checked.", "series": "XPS shifts: pairs of H in oxygen vacancies in amorphous In–Ga–Zn oxide (In:Ga:Zn = 2:1:2)", "cell": {"name": "cell 6, site 87", "atoms_with_no_defect": "In28 Ga14 Zn28 O91", "side_Å": 12.82, "film's_density_g/cm³": 6.03}, "charge": "+2", "hydrogen_is": "one H on metal and a hydroxyl", "metals_about_the_vacant_site_in_the_perfect_film": "In3Zn", "atoms_within_4_Å_of_the_defect_or_described_below,_by_their_numbers_in_this_cell,_xyz_in_Å": "the vacant site: -0.22 -0.25 0.08; H 160: 0.00 0.00 0.00; H 161: 1.67 -0.34 2.62; O 79: 2.03 -0.88 1.90; Zn 46: -0.63 1.23 1.21; In 0: 1.28 -0.12 -1.38; O 108: 1.36 1.34 3.93; In 12: -2.40 -0.56 -0.36; Zn 55: 3.46 0.24 1.13; In 3: 2.43 -2.79 2.69; O 156: -2.47 1.39 0.51; Ga 34: -0.32 0.74 4.39; Ga 33: 1.89 2.59 2.67; O 150: 3.41 1.99 1.94; O 89: 1.00 1.82 -2.23; O 128: -1.91 -2.07 -1.71; O 93: -2.53 -1.96 1.18; O 152: 0.54 2.71 1.39; O 94: -2.15 0.82 -2.29; O 83: 0.38 -0.48 5.59; O 76: -1.43 0.67 2.94; O 138: -0.86 -2.26 3.32; Zn 50: 2.42 0.91 5.57; O 99: 1.71 -3.04 4.58; O 141: 0.38 -0.80 -3.23; O 88: 3.23 0.72 -0.76; O 101: 4.41 -2.33 3.47; O 137: 2.55 -1.83 -1.58; Ga 35: -0.84 2.09 -2.72; Zn 47: -0.10 -2.22 5.05; O 120: -1.00 3.27 -1.31; O 95: 3.61 -0.63 5.74; Zn 58: 4.99 -0.62 4.30; O 106: 5.28 -0.22 1.50; In 14: -1.20 -3.52 1.79; Zn 69: -0.75 -3.58 -1.83", "atoms": [{"line": "O 1s of atom 79", "is": "a hydroxyl's O", "neighbours_(and_how_many_O_each_metal_has)": "Zn at 1.97 Å (4 O), In at 2.10 Å (5 O); H at 0.974 Å", "from_the_defect_Å": 0.97, "in_the_perfect_film": "Zn at 1.93 Å (4 O), In at 2.04 Å (5 O), In at 2.20 Å (6 O)", "moved_from_there_Å": 0.68, "initial-state_shift_in_r²SCAN_eV": 1.02, "of_which_the_change_from_the_perfect_film_eV": 1.19, "shift_with_the_hole_eV": {"r²SCAN": 1.86, "LAK": 2.04, "HSE06": 1.93}}, {"line": "Zn 2p of atom 46", "is": "the nearest metal to an H on metal", "neighbours": "O at 1.90, 1.97 and 1.99 Å; H at 1.84 Å; nearest metal In at 2.97 Å", "from_the_defect_Å": 1.84, "in_the_perfect_film": "O at 1.93, 1.97, 2.01 and 2.02 Å; nearest metal In at 2.92 Å", "moved_from_there_Å": 0.17, "initial-state_shift_in_r²SCAN_eV": 0.98, "of_which_the_change_from_the_perfect_film_eV": 0.81, "shift_with_the_hole_eV": {"r²SCAN": 0.7, "LAK": 0.71, "HSE06": 0.73}}], "other_atoms_within_4_Å": {"columns": "the atom (and its neighbours), its distance from the defect in Å, its initial-state shift in r²SCAN, and the change in that from the perfect film, in eV", "rows": ["In 0 (4 O and 1 H, was 5 O) 1.89 0.69 0.46", "O 108 (Ga2Zn) 2.15 0.34 0.48", "In 12 (5 O, was 6 O) 2.25 0.11 0.42", "Zn 55 (4 O) 2.40 -0.10 -0.15", "In 3 (5 O) 2.57 0.40 0.39", "O 156 (In3Zn) 2.82 0.15 0.50", "Ga 34 (4 O, was 5 O) 2.88 0.28 0.31", "Ga 33 (4 O) 2.94 -0.12 -0.03", "O 150 (InGaZn) 2.98 -0.27 -0.01", "O 89 (In2Ga) 3.04 0.29 0.01", "O 128 (In2Zn) 3.06 -0.22 0.08", "O 93 (In3) 3.08 -0.46 0.13", "O 152 (GaZn2, was InGaZn2) 3.09 0.32 -0.10", "O 94 (In3Ga) 3.24 0.14 0.01", "O 83 (Ga2Zn2) 3.24 -0.10 0.30", "O 76 (In2GaZn) 3.25 0.28 0.76", "O 138 (In2Zn, was In2GaZn) 3.25 -0.67 -0.44", "Zn 50 (5 O) 3.29 -0.18 0.09", "O 99 (InZn3) 3.34 -0.18 -0.03", "O 141 (In2GaZn) 3.35 -0.38 -0.02", "O 88 (In2Zn2) 3.40 0.30 0.07", "O 101 (InZn3) 3.49 0.12 -0.19", "O 137 (In3Zn) 3.51 0.18 0.09", "Ga 35 (4 O) 3.53 0.06 -0.02", "Zn 47 (4 O) 3.55 -0.23 -0.20", "O 120 (In2Ga) 3.66 -0.09 -0.16", "O 95 (Zn4) 3.68 0.24 -0.04", "Zn 58 (4 O) 3.73 -0.07 0.00", "O 106 (InZn2, was In2Zn2) 3.78 -0.29 -0.07", "In 14 (5 O, was 6 O) 3.82 0.10 -0.18", "Zn 69 (4 O) 3.87 -0.04 -0.08"]}, "initial-state_shifts_in_r²SCAN_of_the_cell's_89_O_other_than_a_hydroxyl's": {"mean_change_from_the_perfect_film_of_the_19_within_4_Å_eV": 0.07, "greatest_eV": {"here": 0.89, "at_the_same_sites_in_the_perfect_film": 0.73}, "number_over_+0.8_eV": {"here": 2, "at_the_same_sites_in_the_perfect_film": 0}}, "rough_addition_to_the_shifts_beside_the_defect_if_it_were_alone,_with_no_background_or_free_carriers,_as_a_point_charge_in_the_film's_calculated_static_permittivity_eV": 0.4, "mean_seconds_for_one_hole_on_16_vCPUs,_with_the_last_two_starting_from_r²SCAN's_orbitals": {"the start in PBEsol": 232, "r²SCAN": 347, "LAK": 532, "HSE06": 2178}, "run_times": ["r²SCAN ground state, with core levels and field gradients, in VASP, 2 runs (161 to 162 atoms): 481 to 545 s each on 16 vCPUs (AMD EPYC, Intel Xeon).", "single points with a core hole in r²SCAN, then LAK, then HSE06, in VASP, 2 runs (162 atoms): 3,242 to 3,341 s each on 16 vCPUs (AMD EPYC).", "LAK ground state, with core levels and field gradients, in VASP (162 atoms): 1,095 s on 16 vCPUs (AMD EPYC).", "HSE06 ground state, with core levels and field gradients, in VASP (162 atoms): 2,377 s on 16 vCPUs (AMD EPYC)."]}